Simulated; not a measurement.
{"formula": "Y2CuGe4O12", "space_group": "P-1", "property": "band gap and magnetic moments under pressure", "method": {"name": "r²SCAN, from cells of slightly less and more volume with the shape and atoms relaxed, at 0 K", "program": "dft", "known_error": "In our tests of r²SCAN on nine mostly stiff crystals without moments, the gap's dE/d ln V was on average 1.0 eV from the measured one and its dE/dP 7 meV per GPa, though a soft crystal's error per GPa can be many times that, and those tests say nothing of a magnet's slopes."}, "notes": ["The remaining notes are on the crystal's structure and ground state.", "r²SCAN can choose the wrong magnetic order, or give one to a crystal that really has none."], "caution": "Some of these results are doubtful; see the notes after them.", "values": {"gap_slope_with_pressure_meV_per_GPa": 8.9, "gap_slope_with_log_volume_eV": -0.83, "least_direct_gap_slope_with_log_volume_eV": null, "log_moment_slope_with_log_volume": 0.03, "hydrostatic_bulk_modulus_GPa": 93.3}, "structure": {"cell": {"a": 4.921, "b": 7.207, "c": 7.931, "alpha": 66.37, "beta": 87.04, "gamma": 77.26}, "sites": [["Y", "2i", 0.0462, 0.7693, 0.4522], ["Cu", "1a", 0, 0, 0], ["Ge", "2i", 0.4201, 0.3829, 0.7954], ["Ge", "2i", 0.4597, 0.1673, 0.2221], ["O", "2i", 0.2168, 0.4232, 0.6074], ["O", "2i", 0.2272, 0.0656, 0.388], ["O", "2i", 0.2532, 0.7743, 0.1916], ["O", "2i", 0.2483, 0.0067, 0.7982], ["O", "2i", 0.2654, 0.3049, 0.0102], ["O", "2i", 0.4163, 0.6551, 0.7142]], "relaxed_in": "r²SCAN", "starting_structure": "a calculated one from the Open Quantum Materials Database"}, "ground_state": {"method": "r²SCAN", "program": "dft", "energy_above_hull_meV_per_atom": 25, "band_gap_eV": 1.93, "magnetic_order": "ferromagnetic", "kind_of_order_is_decided_in_this_method": false}, "notes_on_the_results": {"notes": ["With 2% less and more volume (steps of 0.02 in ln V), and the shape and atoms relaxed, in the same magnetic order, the pressure changes by +1.81 and −1.92 GPa, which is a bulk modulus of 93.3 GPa. Each 1% of volume changes a by 0.43%, b by 0.35% and c by 0.47%, and the angles too.", "The r²SCAN gap changes by +14 meV when squeezed and by −19 meV when stretched, so dE/d ln V is −0.83 eV and dE/dP is 8.9 meV per GPa.", "The least direct gap changes by +61 meV when squeezed and by −70 meV when stretched. Those make no single slope. The squeezed side alone gives a dE/d ln V of −3.05 eV and the stretched side −3.49, and neither counts as a result.", "The integral of the spin density's size, which is 0.06 μB per atom, changes by −0.06% when squeezed and by +0.08% when stretched, so d ln m/d ln V is 0.03. The net moment doesn't change.", "A slope of under 1 eV in the volume is within the method's error, so even its sign is unsure.", "The remaining notes are on the crystal's structure and ground state.", "The magnetic order is undecided, since the lowest states are too close to rank with confidence.", "The gap depends on the order: in r²SCAN and on the same k-points, another state, with opposed spins and no net moment, has a gap that is 0.08 eV wider.", "Without a U, the gap in r²SCAN of a compound with moments on an open d shell can be several times too narrow."]}, "run_times": {"this_property": ["r²SCAN relaxation in a fixed cell, 11 runs (19 atoms, 160 k-points, spin-polarised): from 44 s (2 steps) to 99 s (6 steps) on 16 vCPUs (AMD EPYC), summing to 13 min.", "r²SCAN single point with band energies, 3 runs (19 atoms, 160 k-points, spin-polarised): from 26 s (bands at 66 k-points) to 32 s (bands at 65 k-points) on 16 vCPUs (AMD EPYC), summing to 84 s.", "Together these used 3.7 vCPU-hours."]}}